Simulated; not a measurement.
{"formula": "Ta2MoCo", "space_group": "P4/mmm", "property": "optical response and colour of a metal", "method": {"name": "r²SCAN", "program": "dft", "known_error": "In our tests on 21 metals, its reflectance near 633 nm missed the measured one by 4 percentage points in the median, but by 19 to 28 in copper, TiN and AuAl₂, and in an earlier test by 38 in VN."}, "notes": ["The spectrum is that of independent particles, without local fields or spin–orbit coupling. The free electrons' damping isn't calculated, but taken as 0.1 eV. The transitions between bands are smeared by 0.1 eV, and their lifetimes, which would smooth peaks and dips, are left out.", "A reflectance is a flat surface's at normal incidence, and the colour is that of its mirror reflection in daylight. They and ε are means over polarisations. The film is free-standing and has that mean ε, and the sunlight is AM1.5G. The sphere is far smaller than the wavelength, and a value for a range is a mean over photon energy.", "These are the figures of the magnetic order that is given, and can change much with that order. The plasma energy and colour can be far off if the moments are false.", "The lowest plasmon is taken as the first energy at which ε₁ rises through zero with an ε₂ under 2, or under 5 if that zero is sharp. The strongest peak of energy loss can lie far higher. Over 8 eV ε₁ often grazes zero, so the plasmon can be many eV wide, and another zero could have counted. Its energy hasn't been tested against measurement.", "The remaining notes are on the crystal's structure and ground state.", "r²SCAN puts the magnetic metals Cr, Fe and Co too low in energy beside many of their compounds, so one that has been made can seem unstable, most of all where that element is among its competing phases.", "r²SCAN can give a metal moments that are too large, or that the real one lacks, and can choose the wrong order."], "values": {"unscreened_plasma_energy_of_free_electrons_eV": 4.58, "polarisation_of_plasmon_and_onset": "none, as they are those of the mean ε", "lowest_plasmon_eV": 21.92, "interband_onset_eV": null, "reflectance_percent": {"450 nm": 59, "550 nm": 56, "633 nm": 57, "650 nm": 57}, "permittivity_at_633_nm": {"ε1": 9.0, "ε2": 31}, "interband_ε2": {"0.5 eV": 64, "0.75 eV": 26, "1 eV": 20, "1.25 eV": 23, "1.5 eV": 28, "2 eV": 30, "3 eV": 21, "5 eV": 15}, "colour_CIELAB": {"L*": 80, "a*": 1, "b*": -1, "C*": 2}, "sunlight_absorbed_by_an_opaque_piece_percent": 42, "daylight_through_a_10_nm_film_percent": 15, "width_of_hyperbolic_range_eV": 0.0, "absorption_of_a_small_sphere_in_water_um2_per_um3": {"400 to 700 nm": 9.3, "700 to 1350 nm": 4.3}, "mean_interband_ε2_from_800_to_2500_nm": 28}, "structure": {"cell": {"a": 3.186, "c": 6.157}, "sites": [["Ta", "2g", 0, 0, 0.2544], ["Mo", "1c", 0.5, 0.5, 0], ["Co", "1d", 0.5, 0.5, 0.5]], "relaxed_in": "r²SCAN", "starting_structure": "a calculated one from the Alexandria database"}, "ground_state": {"method": "r²SCAN", "program": "dft", "energy_above_hull_meV_per_atom": 30, "magnetic_order": "ferromagnetic"}, "notes_on_the_results": {"notes": ["The mean ε₁ first rises through zero at 1.01 eV, but with an ε₂ of 22 that is too damped to count as a plasmon. The lowest zero that is sharp, or has little loss, is the plasmon at 21.92 eV.", "Up to 8 eV, the mean ε₂ of the transitions between bands has a local peak of 31 at 1.7 eV. It is already over 1 at 0.3 eV, the lowest energy that is looked at, so no onset is given. A clear window, in which it stays under 1 just above the plasmon, is looked for only where the plasmon lies under 5 eV.", "Between 0.5 and 5 eV, a small sphere of it in water absorbs with its most prominent peak at 1.00 eV, where its cross-section for each volume is 4.7 μm² per μm³ and ε is 1.9 + 19i for the polarisation that absorbs most. By 5 eV that cross-section has risen further, to 36. The sphere's plasmon needs ε₁ near −3.5 and a small ε₂.", "From 3.11 eV to 3.17 eV, ε₁ is negative for one polarisation and positive for another, and that is the widest of several such stretches. But to count as hyperbolic it has to be larger in size than ε₂ in both, and no such range is 0.05 eV wide. Within that stretch it comes nearest at 3.16 eV, where ε is 0.07 + 20i across c and −0.13 + 18i along c."]}, "run_times": {"this_property": ["r²SCAN single point with independent-particle optics (4 atoms, 3,600 k-points, 1,800-point k-mesh for the optics, 70 bands, k·p interpolation between the k-points, spin-polarised): 3.3 min on 4 vCPUs (Intel Xeon)."]}}